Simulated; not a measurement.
{"material": "amorphous Zr₅₄Al₂₃Sc₂₃ oxide", "nominal_atomic_percent": {"Al": 8.3, "O": 63.9, "Sc": 8.3, "Zr": 19.49}, "how_its_cells_were_made": "The learned potential PET-MAD-S 1.6 cooled 6 melts of about 97 atoms (starting temperature 3500 to 4300 K) at 77 to 96 K/ps, with its pressure corrected to DFT's, to 45% of their starting temperature, and then to 300 K in a few ps. VASP, in r²SCAN+rVV10 without spin, then relaxed each glass's atoms and volume at 0 K. Springs kept the hot anions from pairing. So fast a quench leaves more disorder than a real glass has, and the composition may really crystallise or unmix.", "cell": "Number 4 of 6. One cell's values scatter about the glass's.", "atoms_in_the_cell": {"Al": 8, "O": 62, "Sc": 8, "Zr": 19}, "structure": {"method": "A learned potential's quench, last relaxed in r²SCAN+rVV10 by our DFT code.", "cubic_cell_side_angstrom": 10.551, "positions_angstrom": {"Al": [[2.44, 2.32, 7.88], [0.2, 9.69, 4.33], [5.36, 2.71, 8.86], [2.86, 5.5, 1.46], [7.97, 3.47, 5.69], [8.49, 5.2, 8.47], [1.3, 5.06, 7.6], [0.18, 1.37, 9.31]], "O": [[10.28, 5.36, 8.33], [7.62, 1.74, 5.73], [9.27, 10.04, 10.45], [8.21, 6.74, 4.02], [8.62, 4.35, 9.99], [9.16, 7.44, 1.38], [3.92, 3.53, 4.37], [1.27, 5.78, 0.66], [0.56, 5.43, 3.46], [1.42, 0.83, 8.02], [1.13, 0.74, 0.26], [6.6, 7.54, 0.88], [6.63, 2.43, 10.08], [6.47, 2.58, 2.51], [3.78, 5.64, 5.91], [9.29, 1.24, 8.16], [1.77, 0.04, 4.67], [3.81, 6.47, 0.34], [5.39, 4.63, 8.71], [2.9, 9.3, 9.88], [2.55, 5.99, 8.43], [7.66, 4.45, 7.13], [1.46, 2.95, 4.19], [0.81, 3.29, 1.41], [1.8, 8.1, 1.26], [0.14, 7.9, 4.17], [1.1, 3.0, 9.29], [6.37, 4.85, 1.05], [6.53, 4.11, 4.84], [3.26, 8.31, 5.36], [9.13, 10.46, 4.43], [3.65, 2.31, 9.23], [6.96, 9.84, 6.14], [8.98, 2.06, 2.68], [5.14, 0.91, 4.35], [2.98, 6.06, 3.15], [2.9, 1.27, 2.22], [5.78, 6.96, 6.24], [3.97, 8.89, 2.47], [3.64, 3.93, 1.5], [0.13, 9.57, 6.27], [8.86, 4.7, 2.04], [4.22, 9.69, 7.25], [0.51, 9.85, 2.51], [1.04, 5.99, 6.09], [4.63, 10.49, 0.61], [7.64, 10.47, 2.03], [5.34, 2.77, 7.02], [7.58, 6.6, 9.09], [8.88, 7.07, 6.44], [2.04, 3.69, 6.83], [6.22, 8.51, 3.71], [5.95, 0.8, 8.41], [9.3, 1.95, 0.09], [6.78, 9.54, 10.03], [5.65, 5.99, 3.21], [0.0, 7.73, 9.54], [4.85, 7.68, 8.83], [1.91, 8.3, 7.72], [9.44, 4.02, 4.99], [8.78, 9.1, 8.09], [3.3, 1.35, 6.36]], "Sc": [[2.42, 2.47, 0.57], [9.83, 6.02, 4.99], [7.81, 0.77, 9.48], [8.85, 0.14, 6.51], [10.32, 3.54, 3.14], [7.42, 1.06, 3.7], [0.01, 4.32, 10.42], [5.97, 9.4, 1.71]], "Zr": [[8.41, 8.24, 10.09], [0.38, 7.24, 2.31], [4.89, 9.76, 9.27], [4.34, 7.55, 3.83], [7.53, 6.28, 2.23], [2.2, 4.76, 4.79], [3.05, 1.61, 4.18], [5.63, 6.12, 10.03], [3.72, 7.35, 7.09], [5.55, 4.69, 6.47], [2.2, 10.1, 6.62], [2.62, 9.98, 1.25], [5.45, 0.79, 6.34], [10.32, 7.96, 7.53], [2.05, 7.44, 9.84], [7.81, 3.19, 0.99], [5.22, 4.04, 2.91], [9.71, 0.44, 1.57], [7.25, 7.97, 5.42]]}}, "density": {"method": "The volume that VASP's r²SCAN+rVV10 gave after the learned potential's quench.", "known_error": "It was 4% from the measured density (root mean square) in 45 oxide glasses and dense films.", "g_per_cm3": 4.67}, "thermal_conductivity": {"method": "Calculated by the harmonic theory of Allen and Feldman, in r²SCAN+rVV10 without spin, by our plane-wave PAW DFT code. That relaxed the cell's atoms again at its volume, to 0.003 eV/Å, and found its force constants by perturbation theory, at 500 eV and Γ. They were interpolated to 4×4×4 wavevectors, with the long-ranged forces of the Born charges. A mode's diffusivity sums its couplings to the others by the heat flux, and we gave that sum's delta function a Gaussian's standard deviation of 1.2 meV, which is four spacings of the lower half of the modes. The modes have Bose–Einstein statistics, and the structure is frozen at every temperature. Anharmonicity, the long free paths of sound waves, any electrons' heat and a film's interfaces are left out.", "known_error": "It usually reads low, and it failed its check on films. For about 55 bulk oxide glasses at room temperature, it gave a median 0.8 of the measured value, and 0.65 to 1.1 for eight in ten. About a quarter of those were measured as diffusivities, which we multiplied by our own heat capacities. For 19 oxide and nitride films the median was 0.8 too, but that range was 0.5 to 1.6, and it predicted the changes between one laboratory's films no better than assuming none. In–Zn and In–Ga–Zn oxides read 0.45 to 0.75, and no oxide of Hf or Zr could be checked. Other temperatures are nearly unchecked, and the cold values can be much lower still, as Si₃N₄'s was at 100 K.", "at_300_k_w_per_m_k": 1.1, "along_x_y_and_z_at_300_k_w_per_m_k": [1.1, 1.1, 1.11], "by_temperature_w_per_m_k": {"100 K": 0.497, "150 K": 0.73, "200 K": 0.898, "250 K": 1.02, "300 K": 1.1, "400 K": 1.2, "500 K": 1.26, "600 K": 1.3}}, "dielectric_response": {"method": "Perturbation theory in r²SCAN+rVV10 by our DFT code, on a shifted 2×2×2 mesh, with the ions' part from the harmonic modes at Γ. One soft mode can dominate that part in a cell.", "known_error": "These weren't themselves checked against measurements. In 356 oxide cells both constants were a median 2% above those of a method in VASP, whose static constant erred by about 25% against measured oxides. That one was 1.6 to 1.8 times too high for five of nine films with much La or Zr, and only 0.4 to 0.6 of the four highest measured constants, those of Nb₂O₅, SrTa₂O₆, LaLuO₃ and a bismuth borate.", "electronic_dielectric_constant": 4.21, "static_dielectric_constant": 22.0, "mean_born_charges_e": {"Al": 3.0, "O": -2.41, "Sc": 3.75, "Zr": 5.02}}, "run_times": ["r²SCAN+rVV10 relaxation, perturbation theory with a field and Allen–Feldman sums in our DFT code (97 atoms): 485 s on 16 vCPUs (AMD EPYC)."]}